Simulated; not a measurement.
{"formula": "CaYAu2", "space_group": "Amm2", "property": "orbital make-up of the electronic states", "method": {"name": "r²SCAN, with Löwdin's projections of the states", "program": "our DFT code", "known_error": "In our tests on 61 crystals, our DFT code and VASP agreed within 0.05 eV on a centre and 1 point on a share nine times in ten, but another choice of orbitals often changes a share by 10 to 60% of itself, and typically moves a centre by 0.1 eV, or by 0.3 for an early metal's d and 0.7 for a metal's p."}, "notes": ["Our DFT code projects the states on free atoms' orbitals, made orthogonal by Löwdin's method, and our own script averages over energy, so counts and shares are approximate.", "A shell's centre is the mean energy of the middle 80% of its filled states, over all its element's atoms, and its marks are the means around their 10% and 90% points. Its count includes its share of the bonds, so a formally empty shell has one too.", "Energies are from the Fermi level, and states are counted down to −12 eV, or −17 for Y 4d. A shell may have gaps between its marks, so its centre is a mean and needn't be a level. Weight in a distant band can pull a mark far out, and the centre too.", "Densities of states are of both spins, and are converged to about 5%, except beside narrow peaks and in dips. Those at the Fermi level are averaged over about 0.1 eV, so beside a steep edge they take in its tail.", "The rest of the states lies in shells that aren't named, such as most elements' outer s, or in no orbital, as between the atoms. Most metals' empty p shells aren't projected on, so their neighbours' counts and shares take in part of that weight.", "The empty d shell of Ca is projected on for the shares, and not for the counts.", "The d shells of Ca and Y are wide enough to take in part of the neighbours' states, so their weight in the filled states and at the Fermi level can be too high.", "These states are calculated without spin–orbit coupling, which would split Au 5d."], "values": {"filled_shells": {"Y 4d": {"electrons_per_atom": 2.2, "centre_eV": -2.32, "lower_mark_eV": -5.7, "upper_mark_eV": -0.2}, "Au 5d": {"electrons_per_atom": 9.7, "centre_eV": -4.96, "lower_mark_eV": -5.8, "upper_mark_eV": -4.1}}, "states_at_the_fermi_level_per_eV_per_atom": 0.51, "mean_states_per_eV_per_atom_in_ranges_from_the_fermi_level": {"−1.5 to 0 eV": 0.45, "−0.3 to 0 eV": 0.61, "0 to 0.3 eV": 0.64, "0 to 1.5 eV": 0.66}, "shares_at_the_fermi_level_percent": {"Y 4d": 46, "Ca 3d": 18, "Au 5d": 4, "the rest": 33}, "states_at_the_fermi_level_per_eV_per_atom_of_its_element": {"Ca 3d": 0.36, "Y 4d": 0.93, "Au 5d": 0.036}}, "structure": {"cell": {"a": 4.677, "b": 3.803, "c": 10.907}, "sites": [["Ca", "2a", 0, 0, 0], ["Y", "2b", 0.5, 0, 0.2749], ["Au", "2a", 0, 0, 0.7261], ["Au", "2b", 0.5, 0, 0.5541]], "relaxed_in": "r²SCAN", "starting_structure": "a calculated one from the Open Quantum Materials Database"}, "ground_state": {"method": "r²SCAN", "program": "our DFT code", "energy_above_hull_meV_per_atom": 23, "magnetic_order": "none"}, "notes_on_the_results": {"notes": ["Within 1.5 eV of the Fermi level the density of states, per eV and atom and averaged over about 0.1 eV, is highest (0.79) at +0.30 eV. Within 1.5 eV of the Fermi level it is lowest (0.19) at the lower end of that range."]}, "run_times": {"this_property": ["Our DFT code, r²SCAN single point with density of states, 2 runs (4 atoms, 800 k-points, 4,536-point k-mesh for the density of states): 28 to 29 s each on 16 vCPUs (AMD EPYC).", "Of these, the runs added for the analysis of the shells (methods run: r²SCAN) used 7.5 vCPU-minutes.", "Of these, the runs added for the analysis of the Fermi level (methods run: r²SCAN) used 7.7 vCPU-minutes.", "A calculation may also rest on runs that weren't added for it."]}}